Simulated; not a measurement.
{"material": "amorphous SiO₂/largely crystalline HfO₂ with an oxide layer of 50% Al and 50% Tc", "family": "dipole layers between amorphous silica and largely crystalline hafnia", "design": {"dopant": "Tc", "codopant": "Al", "share": 50}, "added_cations_1e14_per_cm2": {"Al": 3.63, "Tc": 3.63}, "method": "Learned potentials made this structure. NEP89 quenched the two films, and PET-MAD relaxed them, and then, with every mass set to 25 u, melted the middle of the stack at 5000 K, held it at 3200 K for 4.5 ps, cooled it to 1400 K in 9 ps and then to 100 K, and relaxed it. r²SCAN at 500 eV (PAW, Γ point, dipole correction) then relaxed it for up to 12 steps, towards 0.12 eV/Å. Atoms tagged 0 stayed where the potentials put them, and those tagged 2 moved as one body. The undoped stacks' and crystalline oxides' values were calculated beforehand in the DFT code, with the same PAW files. A threshold shift is the vacuum step of a blank, which is the same stack with a layer of HfO₂, less this stack's. In trials with Tc alone, no chain of bonds joined the silica to the hafnia in 8 of 11 cells. The shift of such a cell is that of two separate faces with the oxide between them, and not of a bonded gate stack.", "check_against_measurements": "This method missed its check: for six elements, differences between mean shifts were 0.32 V off, where 0.25 was allowed and predicting no change gives 0.44. That supports a large change's direction, and not its size. The other quantities are unchecked. Measured with Al alone, in other stacks: +40 mV for each 10¹⁴/cm² (Suarez-Segovia et al., IEEE Electron Device Letters), and +0.12 V for 0.56 nm of its oxide (Zheng et al., IEEE Transactions on Electron Devices, 2022). No measured shift was compared for Tc.", "limits": "There is no silicon channel, gate metal or fixed charge, and the layer was put at the interface by hand. The potentials have no explicit long-range electrostatics. PET-MAD's energies favour large dipoles more than r²SCAN's do, so it probably exaggerates differences between layers. The slab's free faces can set its gap. The melt's height is fixed by an assumed volume for each oxide, which the added thickness mostly repeats.", "note": "This is one small glass. Its step scatters from glass to glass by 0.6 to 1.2 V, depending on the layer, so only the mean of many is a prediction. A state's shares are as the DFT code divides it among the atoms, and another division would give other shares.", "zero_of_the_shifts": "The blank only adds HfO₂ to HfO₂, which should shift nothing, yet its vacuum step lies 0.26 ± 0.05 V from that of the stack with no layer, for an unknown cause. So the zero of these shifts is unsure by about that much, and those from the blank were mostly more negative than the measured ones.", "r2SCAN": {"vacuum_step_hafnia_less_silica_eV": 2.454, "slab_gap_eV": 0.526, "highest_filled_state_shares": {"O": 0.95, "Si": 0.0, "Hf": 0.04, "Al": 0.01, "Tc": 0.0}, "lowest_empty_state_shares": {"O": 0.51, "Si": 0.49, "Hf": 0.0, "Al": 0.0, "Tc": 0.0}, "threshold_shift_V": -3.625, "largest_force_left_eV_per_angstrom": 0.792, "dopants": {"Al": {"effective_coordination_number": 3.96, "oxygen_bond_angstrom": 1.772, "share_of_its_oxygens_on_Si": 0.07, "share_of_its_oxygens_on_Hf": 0.6}, "Tc": {"effective_coordination_number": 3.89, "oxygen_bond_angstrom": 1.713, "share_of_its_oxygens_on_Si": 0.0, "share_of_its_oxygens_on_Hf": 0.31}}, "Si_O_Si_bridges": 47, "oxygens_on_one_Si": 1, "O_O_bonds": 0}, "structure_from_the_learned_potentials": {"cell_angstrom": [10.5, 10.5, 30.0], "elements": "O O O O O Si Si O O O O O O O Si O O Si O O O Si Si Si Si O O Si O O O Si O Si O O O O O O O Si O O O Si O Si O O Si Si O O Si O Si O O Si Si O O O Si O Si O O Si O Si Hf Hf Hf Hf Hf O O O O Hf O O Hf O Hf Hf Hf O O O O Hf O Hf O O O O O O O O O O O O O O O Hf Hf O Hf O Hf O O O Hf O Hf O O O O Hf O Hf O Hf Hf Hf O O O O O O O O O Hf O O O O Al Tc Al O O O Tc O O O O Al Tc O Al O O O O O O O Tc O", "tags": "1110111100111110000111101000101100000110110110000100000100101100011000012121212121222121221112221112222122112112122122121111221111112122122122111111111111111111111111111111", "positions_angstrom": [[2.901, 8.668, 12.381], [2.332, 7.526, 10.1], [2.213, 4.571, 9.793], [6.349, 4.383, 5.538], [7.061, 8.956, 9.123], [3.103, 7.295, 11.515], [1.883, 4.544, 11.394], [4.691, 7.172, 11.222], [3.03, 7.819, 5.891], [0.044, 4.913, 8.269], [10.358, 0.307, 9.701], [8.116, 3.643, 12.048], [8.594, 9.914, 11.394], [6.142, 5.103, 11.456], [2.419, 10.106, 11.773], [4.617, 9.996, 6.059], [5.6, 1.878, 5.545], [1.66, 4.864, 8.325], [2.139, 3.711, 7.293], [2.382, 5.941, 12.078], [7.382, 7.517, 11.26], [6.552, 3.873, 12.46], [2.453, 8.831, 9.169], [7.954, 4.515, 5.803], [6.127, 6.561, 10.776], [3.749, 8.804, 8.24], [10.024, 2.492, 7.224], [2.183, 3.877, 5.672], [4.145, 2.168, 9.957], [4.959, 3.397, 7.618], [2.631, 10.098, 10.152], [9.473, 3.262, 11.284], [3.728, 3.622, 5.242], [8.817, 10.15, 5.939], [9.662, 0.844, 5.207], [1.021, 2.878, 5.077], [1.15, 9.013, 8.237], [5.504, 2.638, 12.034], [6.291, 6.499, 9.132], [2.187, 6.271, 7.73], [0.295, 4.206, 11.585], [3.984, 2.264, 11.667], [5.723, 0.973, 8.017], [9.499, 8.346, 9.608], [0.826, 10.233, 12.088], [6.803, 7.678, 8.089], [1.872, 5.429, 5.263], [10.202, 9.527, 8.721], [5.679, 7.827, 6.92], [5.728, 9.594, 16.627], [5.149, 3.364, 5.99], [10.038, 2.383, 5.596], [9.385, 9.998, 7.44], [8.171, 4.303, 7.418], [5.798, 0.552, 6.435], [3.375, 0.865, 12.179], [9.48, 3.697, 8.166], [8.848, 3.365, 5.056], [9.81, 1.777, 11.798], [4.233, 8.568, 6.725], [8.104, 8.699, 10.405], [9.152, 3.227, 9.672], [7.244, 10.468, 6.055], [8.555, 5.945, 5.286], [9.135, 7.288, 6.005], [2.874, 3.389, 11.959], [4.924, 2.189, 8.628], [8.223, 7.359, 7.364], [0.26, 7.228, 6.183], [1.817, 6.752, 6.218], [8.934, 8.699, 5.204], [10.007, 0.276, 11.293], [0.962, 1.395, 24.507], [5.376, 4.837, 20.831], [3.556, 3.145, 23.423], [0.142, 8.434, 20.879], [8.805, 6.645, 23.399], [1.149, 10.212, 21.019], [2.44, 4.894, 23.127], [6.955, 4.949, 19.227], [7.685, 4.896, 23.115], [2.688, 3.138, 19.635], [4.927, 3.149, 24.896], [7.369, 10.139, 24.933], [6.221, 1.393, 24.519], [6.425, 10.079, 21.054], [3.557, 6.647, 23.42], [7.899, 2.931, 19.301], [8.803, 10.145, 23.398], [2.114, 3.142, 24.944], [6.404, 3.634, 17.067], [3.827, 6.655, 21.074], [6.365, 6.688, 21.0], [6.222, 4.895, 24.516], [10.172, 3.144, 24.874], [0.966, 4.892, 24.509], [1.156, 5.12, 16.254], [9.2, 1.223, 19.348], [5.075, 0.12, 14.152], [4.966, 1.401, 22.937], [4.967, 8.395, 22.936], [7.37, 6.645, 24.93], [2.112, 6.645, 24.936], [2.843, 6.735, 17.904], [7.686, 8.394, 23.112], [10.214, 1.398, 22.918], [3.877, 3.242, 21.317], [9.084, 3.265, 21.032], [10.214, 8.399, 22.919], [9.342, 7.115, 16.853], [4.037, 4.882, 16.211], [6.223, 8.392, 24.514], [9.75, 4.968, 17.024], [7.37, 3.146, 24.932], [0.966, 8.396, 24.507], [3.958, 1.413, 19.449], [3.555, 10.148, 23.419], [4.926, 10.148, 24.891], [2.613, 3.017, 17.475], [2.111, 10.146, 24.94], [2.66, 10.197, 19.53], [4.3, 8.84, 19.018], [5.352, 1.368, 20.812], [2.972, 1.746, 15.066], [10.173, 6.646, 24.874], [4.926, 6.646, 24.896], [1.14, 3.158, 21.049], [5.232, 8.426, 20.812], [2.878, 0.108, 17.316], [7.967, 6.739, 19.66], [1.073, 6.623, 21.274], [0.058, 4.921, 20.779], [8.803, 3.146, 23.399], [0.058, 1.43, 20.776], [2.438, 1.397, 23.124], [10.214, 4.893, 22.921], [1.762, 5.01, 19.508], [2.441, 8.399, 23.126], [4.964, 4.9, 22.936], [1.813, 8.283, 19.641], [10.17, 10.151, 24.873], [7.685, 1.394, 23.121], [9.112, 10.122, 21.319], [7.966, 10.138, 19.623], [6.417, 3.107, 20.941], [4.395, 4.513, 19.093], [9.039, 6.603, 21.323], [6.718, 1.266, 19.191], [7.142, 3.512, 15.517], [9.698, 8.864, 16.793], [5.602, 4.952, 17.831], [2.832, 7.126, 15.19], [6.764, 8.414, 19.121], [9.263, 8.421, 19.398], [2.729, 5.955, 16.39], [9.593, 5.62, 19.055], [5.687, 6.649, 17.425], [8.37, 9.871, 17.332], [6.383, 4.035, 14.018], [5.503, 8.295, 17.841], [2.239, 1.558, 16.572], [1.483, 1.432, 19.259], [2.386, 6.63, 19.997], [0.617, 9.301, 17.585], [7.471, 9.536, 14.433], [0.582, 1.432, 16.304], [3.838, 10.057, 21.273], [10.003, 9.222, 15.187], [7.033, 1.617, 15.402], [9.301, 3.357, 17.97], [6.352, 10.498, 15.216], [8.631, 4.421, 15.576]]}, "structure_after_r2SCAN": {"cell_angstrom": [10.5, 10.5, 30.0], "elements": "O O O O O Si Si O O O O O O O Si O O Si O O O Si Si Si Si O O Si O O O Si O Si O O O O O O O Si O O O Si O Si O O Si Si O O Si O Si O O Si Si O O O Si O Si O O Si O Si Hf Hf Hf Hf Hf O O O O Hf O O Hf O Hf Hf Hf O O O O Hf O Hf O O O O O O O O O O O O O O O Hf Hf O Hf O Hf O O O Hf O Hf O O O O Hf O Hf O Hf Hf Hf O O O O O O O O O Hf O O O O Al Tc Al O O O Tc O O O O Al Tc O Al O O O O O O O Tc O", "tags": "1110111100111110000111101000101100000110110110000100000100101100011000012121212121222121221112221112222122112112122122121111221111112122122122111111111111111111111111111111", "positions_angstrom": [[2.928, 8.699, 12.343], [2.306, 7.555, 10.101], [2.233, 4.583, 9.78], [6.349, 4.383, 5.538], [7.068, 8.972, 9.089], [3.096, 7.317, 11.513], [1.904, 4.553, 11.39], [4.668, 7.184, 11.151], [3.03, 7.819, 5.891], [0.044, 4.913, 8.269], [10.363, 0.311, 9.685], [8.124, 3.663, 11.931], [8.6, 9.944, 11.338], [6.152, 5.124, 11.363], [2.452, 10.14, 11.773], [4.617, 9.996, 6.059], [5.6, 1.878, 5.545], [1.66, 4.864, 8.325], [2.139, 3.711, 7.293], [2.386, 5.956, 12.058], [7.355, 7.553, 11.226], [6.608, 3.98, 12.44], [2.454, 8.86, 9.182], [7.954, 4.515, 5.803], [6.112, 6.588, 10.748], [3.749, 8.804, 8.24], [10.024, 2.492, 7.224], [2.183, 3.877, 5.672], [4.264, 2.198, 10.025], [4.959, 3.397, 7.618], [2.643, 10.14, 10.14], [9.505, 3.266, 11.263], [3.728, 3.622, 5.242], [8.817, 10.15, 5.939], [9.662, 0.844, 5.207], [1.021, 2.878, 5.077], [1.15, 9.013, 8.237], [5.518, 2.758, 12.119], [6.288, 6.507, 9.103], [2.187, 6.271, 7.73], [0.318, 4.212, 11.532], [4.03, 2.299, 11.771], [5.723, 0.973, 8.017], [9.493, 8.342, 9.591], [0.853, 10.253, 12.055], [6.803, 7.678, 8.089], [1.872, 5.429, 5.263], [10.202, 9.527, 8.721], [5.679, 7.827, 6.92], [6.484, 10.121, 16.457], [5.149, 3.364, 5.99], [10.038, 2.383, 5.596], [9.385, 9.998, 7.44], [8.171, 4.303, 7.418], [5.798, 0.552, 6.435], [3.43, 0.872, 12.193], [9.48, 3.697, 8.166], [8.848, 3.365, 5.056], [9.828, 1.785, 11.785], [4.233, 8.568, 6.725], [8.103, 8.717, 10.389], [9.19, 3.183, 9.646], [7.244, 10.468, 6.055], [8.555, 5.945, 5.286], [9.135, 7.288, 6.005], [2.874, 3.39, 11.945], [4.961, 2.206, 8.666], [8.223, 7.359, 7.364], [0.26, 7.228, 6.183], [1.817, 6.752, 6.218], [8.934, 8.699, 5.204], [10.023, 0.287, 11.289], [1.726, 1.967, 24.339], [6.098, 5.419, 20.667], [4.32, 3.717, 23.254], [0.885, 8.994, 20.706], [9.569, 7.217, 23.231], [1.918, 10.762, 20.902], [3.204, 5.466, 22.958], [7.644, 5.519, 18.992], [8.449, 5.468, 22.946], [3.429, 3.7, 19.45], [5.691, 3.721, 24.727], [8.133, 10.711, 24.764], [6.985, 1.966, 24.35], [7.193, 10.639, 20.867], [4.321, 7.219, 23.251], [8.653, 3.479, 19.238], [9.567, 10.717, 23.23], [2.878, 3.715, 24.775], [6.831, 4.22, 16.829], [4.581, 7.243, 20.876], [7.143, 7.245, 20.8], [6.986, 5.467, 24.347], [10.936, 3.717, 24.706], [1.73, 5.464, 24.341], [1.575, 5.785, 16.146], [9.948, 1.801, 19.205], [5.668, 0.771, 14.091], [5.73, 1.973, 22.769], [5.731, 8.967, 22.767], [8.134, 7.217, 24.762], [2.876, 7.217, 24.768], [3.493, 7.31, 17.698], [8.45, 8.966, 22.943], [10.978, 1.97, 22.749], [4.626, 3.791, 21.134], [9.856, 3.798, 20.918], [10.978, 8.971, 22.751], [9.32, 7.415, 17.109], [4.391, 5.407, 15.929], [6.987, 8.964, 24.346], [10.156, 5.435, 16.803], [8.134, 3.718, 24.764], [1.73, 8.968, 24.338], [4.71, 1.982, 19.244], [4.319, 10.72, 23.25], [5.69, 10.72, 24.722], [3.16, 3.495, 17.264], [2.875, 10.718, 24.771], [3.415, 10.76, 19.417], [5.042, 9.412, 18.878], [6.08, 1.937, 20.643], [3.363, 2.14, 14.876], [10.937, 7.218, 24.705], [5.69, 7.219, 24.727], [1.907, 3.708, 20.875], [6.012, 8.978, 20.658], [3.428, 0.566, 17.172], [8.751, 7.262, 19.444], [1.846, 7.209, 21.093], [0.848, 5.48, 20.644], [9.567, 3.718, 23.231], [0.82, 1.976, 20.636], [3.202, 1.969, 22.956], [10.978, 5.465, 22.753], [2.519, 5.579, 19.353], [3.205, 8.971, 22.958], [5.728, 5.472, 22.768], [2.523, 8.873, 19.426], [10.934, 10.723, 24.704], [8.449, 1.966, 22.952], [9.871, 10.659, 21.126], [8.714, 10.704, 19.451], [7.155, 3.695, 20.781], [5.08, 5.089, 18.939], [9.822, 7.208, 21.118], [7.468, 1.842, 19.046], [7.646, 4.052, 15.368], [10.124, 9.006, 16.67], [6.267, 5.557, 17.701], [3.285, 7.692, 14.952], [7.513, 8.953, 18.908], [10.041, 8.986, 19.148], [3.194, 6.559, 16.195], [10.286, 5.918, 18.934], [6.216, 7.208, 17.184], [9.162, 10.41, 17.098], [6.621, 4.313, 13.949], [6.199, 8.826, 17.694], [2.739, 2.002, 16.448], [2.214, 1.961, 19.106], [3.127, 7.218, 19.798], [1.24, 9.161, 17.067], [8.095, 10.189, 14.138], [1.076, 1.835, 16.272], [4.622, 10.653, 21.111], [10.165, 8.908, 14.999], [7.734, 2.151, 15.311], [9.687, 3.778, 17.556], [7.015, 11.072, 15.059], [9.087, 5.017, 15.227]]}, "run_times": ["melt and quench of 2 cells with the learned potential PET-MAD, 64 runs (172 atoms): 3,551 to 6,414 s each on 4 vCPUs (AMD EPYC, Intel Xeon).", "r²SCAN relaxation, 128 runs (172 atoms): 168 to 1,793 s each on 16 vCPUs (AMD EPYC, Intel Xeon).", "HSE06 single point, 2 runs (172 atoms): 1,101 to 1,253 s each on 16 vCPUs (AMD EPYC, Intel Xeon)."]}